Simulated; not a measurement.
{"formula": "Tl6RuO6", "space_group": "R-3", "property": "magnetic ground state among collinear orders", "method": {"name": "r²SCAN", "program": "dft", "known_error": "On oxides and halides that come out as metals without a U in our tests, it told rightly whether a magnet has a net moment or is an antiferromagnet in 25 of 44, and gave moments to 32 of 38 that have no magnetic order. Its competing phases and elements may have used any of our builds. Put on one zero, their energies agreed within 0.13 meV per atom in nine of ten, but about one magnetic run in fifty ended in another state."}, "notes": ["The moments are spins alone, and a site's is that within a sphere whose radius is about 0.4 of its atom's shortest bond. That holds only a third to three quarters of a 4d or 5d ion's spin.", "The values with spin–orbit coupling rest on a further run, with no atom moved and the spins started along c. All the others leave it out.", "The polarisation is averaged over about 0.1 eV.", "Without a U, r²SCAN can turn an insulating oxide or halide with moments into a metal.", "The magnetic orders were compared without spin–orbit coupling, which is strong on Ru, and can change which is lowest.", "r²SCAN can give a metal moments that are too large, or that the real one lacks, and can choose the wrong order."], "caution": "Some of these results are doubtful; see the notes after them.", "structure": {"cell": {"a": 9.461, "c": 9.144}, "sites": [["Tl", "18f", 0.1836, 0.2375, 0.6713], ["Ru", "3a", 0, 0, 0], ["O", "18f", -0.0123, 0.1625, 0.8783]], "relaxed_in": "r²SCAN", "starting_structure": "a calculated one from the Open Quantum Materials Database"}, "values": {"magnetic_order": "ferromagnetic", "kind_of_order_is_decided_in_this_method": true, "net_moment_μB_per_formula_unit": 2.0, "magnetisation_T": 0.099, "site_moments_μB": {"Ru": 1.16, "O": 0.05}, "spin_polarisation_at_fermi_level_percent": 100, "whole_band_gap_of_the_insulating_spin_eV": 0.92, "with_spin_orbit": {"sizes_of_spin_moments_μB": {"Ru": 1.15}, "net_spin_moment_μB_per_formula_unit": 1.98}, "without_it_on_the_same_k_points": {"sizes_of_spin_moments_μB": {"Ru": 1.16}, "net_spin_moment_μB_per_formula_unit": 2.0}, "list_of_orders": [{"order": "parallel spins", "energy_meV_per_magnetic_atom": 0}, {"order": "spins opposed in 1/6 of the Ru–Ru pairs at 6.26 Å", "energy_meV_per_magnetic_atom": 33}, {"order": "spins opposed in 1/3 of the Ru–Ru pairs at 6.26 Å", "energy_meV_per_magnetic_atom": 70}, {"order": "spins opposed in 2/3 of the Ru–Ru pairs at 6.26 Å", "energy_meV_per_magnetic_atom": 76}, {"order": "spins opposed in all of the Ru–Ru pairs at 6.26 Å", "energy_meV_per_magnetic_atom": 109}]}, "ground_state": {"method": "r²SCAN", "program": "dft", "energy_above_hull_meV_per_atom": 0}, "notes_on_the_results": {"notes": ["By their coarse meshes of k-points, the list's energies can be several meV off.", "The crystal's relaxation moved far from the starting structure.", "This is the lowest state found from 11 collinear starts. The list's distances and energies, per Ru, are from rougher runs with fewer k-points, on the structure relaxed from parallel spins. With the two compared states relaxed and with the full k-points, the best other state of short period (spins opposed in 1/3 of the pairs at 6.26 Å) lies 67 meV per Ru higher. An order that turns over less often, as with two layers up and two down, or unevenly, as with one spin in four, lies closer to parallel spins, at +30 meV per Ru with the full k-points, but isn't counted as the best other state. The list leaves out the state without moments, which lies at +389.", "The Ru ions lie on a symmetry axis and, by a rough count from the net moment, may have their d level partly filled. Uniform strains that split it led to no clearly lower state, but no run started from a Jahn–Teller distortion that alternates from ion to ion. So r²SCAN could have missed a gap that needs such a distortion, or an order of the orbitals or charges.", "It is a half-metal, with its gap in the minority spin."]}}